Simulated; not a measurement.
{"formula": "Sc2AuAl", "space_group": "P4/mmm", "property": "electric field gradients and quadrupole couplings", "method": {"name": "r²SCAN", "program": "dft", "known_error": "These runs use's own PAW data, which differ from the ground state's."}, "notes": ["The gradients are for atoms at rest. Vzz is the tensor's principal value of largest size. A coupling is the size of eQVzz/h, for the isotope's tabulated quadrupole moment Q (Stone, IAEA, INDC(NDS)-0833, 2021).", "Spin–orbit coupling is left out, which can move the gradients at and beside Au. In our tests it moved some heavy elements' by next to nothing, and Bi's in Bi₂Se₃ by over half."], "caution": "Some of these results are doubtful; see the notes after them.", "values": {"sites": {"Sc": {"Vzz_1e21_V_per_m2": -1.63, "asymmetry": 0.86, "isotope": "45Sc", "quadrupole_coupling_size_MHz": 8.69, "highest_NQR_line_MHz": 1.71}, "Au": {"Vzz_1e21_V_per_m2": 4.61, "asymmetry": 0.0, "Vzz_axis": "along c", "isotope": "197Au", "quadrupole_coupling_size_MHz": 61.0, "highest_NQR_line_MHz": 30.5}, "Al": {"Vzz_1e21_V_per_m2": -1.61, "asymmetry": 0.0, "isotope": "27Al", "quadrupole_coupling_size_MHz": 5.71, "highest_NQR_line_MHz": 1.71}}}, "structure": {"cell": {"a": 4.554, "c": 3.726}, "sites": [["Sc", "2e", 0, 0.5, 0.5], ["Au", "1a", 0, 0, 0], ["Al", "1c", 0.5, 0.5, 0]], "relaxed_in": "r²SCAN", "starting_structure": "a calculated one from the Alexandria database"}, "ground_state": {"method": "r²SCAN", "program": "dft", "energy_above_hull_meV_per_atom": 60, "magnetic_order": "none"}, "notes_on_the_results": {"notes": ["By Löwdin's projections in the DFT code, Au's d orbitals hold 9.55 electrons, and dxy + dx²−y² − (dxz + dyz)/2 − dz² is 0.00, with z along the axis of Vzz. These counts move charge from anions to cations, so they compare only between sites with like neighbours, and to about 0.03 electron. A positive imbalance makes Vzz more positive, but uneven p orbitals, which aren't counted, often outweigh it.", "The gradient at Au is less sure than the known error says. Those of linear gold(I) were 11 to 38% too small, and those of square-planar gold(III) up to 1.9 mm/s off, most of all where the measured one is near zero.", "At Sc and Al, a coarser mesh of k-points may change the gradient by up to a quarter, or by 0.04 × 10²¹ V/m² where it is small.", "Where the asymmetry is near 1, Vzz's sign and axis say little."]}, "run_times": {"this_property": ["r²SCAN single point with electric field gradients (4 atoms, 12,960 k-points): 1.7 min on 4 vCPUs (Intel Xeon).", "r²SCAN single point with electric field gradients on a coarser k-mesh as a check (4 atoms, 4,860 k-points): 30 s on 4 vCPUs (Intel Xeon).", "r²SCAN single point (4 atoms, 2,816 k-points): 30 s on 4 vCPUs (Intel Xeon).", "Together these used 11 vCPU-minutes."]}}